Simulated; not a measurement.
{"property": "how strain changes a hop's barrier", "host": "bixbyite In2O3", "formula": "In2O3", "defect": "an interstitial Ca", "symbol": "Ca_i", "method": "Plane-wave PAW DFT, in a supercell of 160 sites with one k-point away from Γ, Gaussian smearing of 0.01 eV and no symmetry, at 0 K and without vibrations, dispersion or spin–orbit coupling. The starts are the lowest form and the highest saddle of the lowest path for long-range travel that a search with elastic bands had found in r²SCAN, without strain and with an older build. r²SCAN relaxed the atoms to 0.005 eV/Å without strain, and to 0.01 at each strain of the series. The saddle, to twice those forces, came from a minimum-mode search that tested its curvature and order once but not its ends, and was mostly followed by relaxations across that mode and our own Newton steps along it. HSE06 and PBEsol each moved the atoms again, without strain. Each method has its own lattice and elastic constants, and its cutoff's middle is 570 eV in r²SCAN, 510 eV in HSE06 and 510 eV in PBEsol. Each relaxed cell was searched for lower electronic states. A strained one starts from the unstrained structure and magnetic order, so another form may come lower under strain. Dipoles come from the stress less the perfect supercell's, averaged over the defect's own symmetry. Charged formation energies have Kumagai and Oba's correction, with r²SCAN's static permittivity and its slope in the strain. Their dipoles take the band edge's own slope, in place of the program's estimated offset. A barrier is a plain difference of energies.", "known_error": "This kind missed its check against measurements. The main methods missed five measured migration volumes, all small, by 93% of their mean size on average. Only one was in a host with a gap, germanium, where r²SCAN has the right sign but over twice the size. No saddle's anisotropy was checked. A migration volume can depend on the supercell's size, mostly in oxides and Ge. In r²SCAN a larger supercell changed 13 of 77 migration volumes by over 10% and 0.5 Å³, with a median of 19% among those. Ten of them were among the 32 in oxides, and two among the five in Ge.", "definitions": "Strain and stress are positive in tension. The conventional cell's a lies along x and its b in the plane of x and y, and tensors are listed as xx, yy, zz, yz, xz and xy. The elastic dipole is minus the formation energy's slope in the strain, with the atoms' chemical potentials fixed. The relaxation volume is that energy's slope in the pressure, where 1 Å³ is 6.24 meV/GPa. It's the crystal's change of volume at a fixed number of sites. An atom's listed neighbours are only its nearest, and may leave out bonds that are over about a tenth longer. A charged defect's values depend on where its electrons go, and have the Fermi level tied to the valence band's top unless they name the conduction band. Where a strain splits either edge, dipoles and slopes take its mean. The barrier is the saddle's energy over the lowest form's, which needn't lie beside it, and leaves out the defect's formation. The migration dipole is the saddle's less the mean over the lowest form's orientations, and a positive migration volume means that pressure raises the barrier. Under biaxial strain the crystal is a film on the named plane with a free face, and under uniaxial stress a bar along the named direction with free sides, both by linear elasticity. Slopes are for the printed orientation under each equivalent plane or direction. The series takes at each sign the one that lowers the energy most, as if the defect could turn, and does so for the form and the saddle separately, so it gives the easiest copy of this hop, which needn't be enough for long-range travel. The barrier's slopes hold only while a strain splits the lowest form's orientations by less than kT.", "notes": ["This charge needn't be the stable one at a given Fermi level.", "The series changes the barrier by more than the margin at which the search met another form. No such rival was strained, so at the larger strains this needn't be the barrier to travel."], "host_crystal": {"space_group": "Ia-3", "a_b_c_Å": {"r²SCAN": [10.157, 10.157, 10.157], "HSE06": [10.139, 10.139, 10.139], "PBEsol": [10.161, 10.161, 10.161]}, "volume_per_atom_Å3": {"r²SCAN": 13.1, "HSE06": 13.03, "PBEsol": 13.11}, "bulk_modulus_GPa": {"r²SCAN": 169, "HSE06": 171, "PBEsol": 159}, "elastic_constants_in_r²SCAN_GPa": {"C11": 254, "C12": 127, "C44": 65}, "band_gap_eV": {"r²SCAN": 1.67, "HSE06": 2.64, "PBEsol": 1.04}, "gap_under_pressure_meV_per_GPa": {"r²SCAN": 33.7, "HSE06": 37.1, "PBEsol": 33.1}}, "lowest_form": {"charge": 2, "net_spin_μB": 0, "structure_in_r²SCAN": {"point_group_within_0.1_Å": "3", "in_words": "One Ca lies between the sites, with 6 O at 2.24 to 2.31 Å and 4 In at 2.71 to 2.76 Å. The host's other largest moves are In by 0.52 Å, In by 0.32 Å, In by 0.32 Å and In by 0.31 Å.", "nearest_atoms_Å": ["Ca 0.00 0.00 0.00", "O -2.23 0.04 -0.10", "O 0.04 0.10 2.23", "O 0.10 -2.23 -0.04", "O -0.34 0.08 -2.28", "O 0.08 2.28 0.34", "O 2.28 -0.34 -0.08", "In 1.44 -1.49 -1.74", "In 1.74 1.44 1.49", "In -1.49 1.74 -1.44", "In -1.59 -1.59 1.59"]}, "Bader_charges_and_volumes_in_r²SCAN": "Ca +1.47 e and 10.0 Å³; the perfect host's In +1.96 e and 12.3 Å³; the perfect host's O -1.30 e and 13.6 Å³", "elastic_dipole_eV": {"r²SCAN": [17.1, 17.1, 17.1, -0.2, -0.2, 0.2], "HSE06": [17.0, 17.0, 17.0, -0.2, -0.2, 0.2], "PBEsol": [16.2, 16.2, 16.2, -0.3, -0.3, 0.3]}, "relaxation_volume_Å3": {"r²SCAN": 16.2, "HSE06": 15.9, "PBEsol": 16.3}, "relaxation_volume_with_the_Fermi_level_at_the_conduction_band_Å3": {"r²SCAN": 27.0, "HSE06": 27.8, "PBEsol": 26.9}}, "saddle": {"charge": 2, "net_spin_μB": 0, "structure_in_r²SCAN": {"point_group_within_0.1_Å": "1", "in_words": "One Ca lies between the sites, with 3 O at 2.06 to 2.15 Å, 2 O at 2.40 to 2.44 Å and 5 In at 2.74 to 2.93 Å. The host's other largest moves are In by 0.73 Å, O by 0.43 Å and In by 0.38 Å.", "nearest_atoms_Å": ["Ca 0.00 0.00 0.00", "O -1.47 1.34 0.52", "O 0.70 1.19 -1.59", "O 1.41 -1.45 0.73", "O -1.48 -1.18 -1.47", "O -1.45 -1.56 1.20", "In -0.09 -2.70 -0.47", "In 2.65 -0.46 -0.79", "In -0.45 -0.56 2.74", "In -2.91 -0.24 -0.08", "In -0.29 2.87 -0.48"]}, "Bader_charges_and_volumes_in_r²SCAN": "Ca +1.44 e and 10.5 Å³", "elastic_dipole_eV": {"r²SCAN": [23.4, 28.1, 18.9, -2.8, -3.8, -5.9], "HSE06": [23.5, 28.3, 19.4, -2.4, -4.1, -6.3], "PBEsol": [22.2, 26.5, 17.5, -2.5, -4.0, -5.6]}, "relaxation_volume_Å3": {"r²SCAN": 22.3, "HSE06": 22.2, "PBEsol": 22.2}, "relaxation_volume_with_the_Fermi_level_at_the_conduction_band_Å3": {"r²SCAN": 33.1, "HSE06": 34.1, "PBEsol": 32.8}}, "hop": {"largest_moves_between_its_ends": "Ca by (-1.3, -1.2, -1.2) Å", "barrier_eV": {"r²SCAN": 1.41, "HSE06": 1.36, "PBEsol": 1.3}, "migration_dipole_eV": {"r²SCAN": [6.3, 11.0, 1.8, -2.8, -3.8, -5.9], "HSE06": [6.5, 11.3, 2.4, -2.4, -4.1, -6.3], "PBEsol": [6.0, 10.3, 1.3, -2.5, -4.0, -5.6]}, "migration_volume_Å3": {"r²SCAN": 6.0, "HSE06": 6.3, "PBEsol": 5.9}, "slopes_of_the_barrier": {"meV_per_%_of_biaxial_strain": {"(0 0 1)": {"r²SCAN": -155, "HSE06": -155, "PBEsol": -151}, "(0 1 0)": {"r²SCAN": 28, "HSE06": 21, "PBEsol": 30}, "(1 0 0)": {"r²SCAN": -65, "HSE06": -74, "PBEsol": -56}}, "meV_per_%_of_strain_under_uniaxial_stress": {"[1 1 0]": {"r²SCAN": 26, "HSE06": 31, "PBEsol": 24}, "[1 -1 0]": {"r²SCAN": -131, "HSE06": -135, "PBEsol": -125}, "[1 0 -1]": {"r²SCAN": -41, "HSE06": -47, "PBEsol": -43}, "[1 0 1]": {"r²SCAN": 60, "HSE06": 61, "PBEsol": 63}, "[0 1 -1]": {"r²SCAN": -59, "HSE06": -57, "PBEsol": -52}, "[0 1 1]": {"r²SCAN": 15, "HSE06": 7, "PBEsol": 15}}}, "classical_rates_with_an_assumed_prefactor_of_1e13_per_s": {"at_400_°C": {"log10_of_hops_per_s": {"r²SCAN": 2.4, "HSE06": 2.8, "PBEsol": 3.3}, "factor_at_1_GPa_of_pressure": {"r²SCAN": 0.52, "HSE06": 0.51, "PBEsol": 0.53}, "range_of_the_methods_in_decades": 0.9}}}, "agreement_of_the_methods": "Each of the defect's volumes and slopes has 3 methods. Of the 14 that aren't close to zero, they agree on every sign, and their range is a median 7% of the largest size.", "series_in_r²SCAN": {"hydrostatic_pressure": {"volume_change_%": [-1.5, 0.0, 1.5], "pressure_GPa": [2.63, 0.0, -2.44], "lowest_form": {"mean_distance_from_Ca_to_its_6_nearest_O_Å": [2.262, 2.273, 2.286]}, "saddle": {"mean_distance_from_Ca_to_its_3_nearest_O_Å": [2.095, 2.106, 2.117]}, "barrier_eV": [1.508, 1.413, 1.317]}, "biaxial_strain_on_(0 0 1)_unless_another_is_named": {"strain_%": [-2.0, -1.0, 0.0, 1.0, 2.0], "stress_GPa": [-5.35, -2.6, 0.0, 2.47, 4.81], "volume_change_per_unit_strain": 1.0, "lowest_form": {"mean_distance_from_Ca_to_its_6_nearest_O_Å": [2.259, 2.266, 2.273, 2.283, 2.294]}, "saddle": {"plane": ["(0 1 0)", "(0 1 0)", null, "(0 0 1)", "(0 0 1)"], "mean_distance_from_Ca_to_its_3_nearest_O_Å": [2.094, 2.099, 2.106, 2.111, 2.117]}, "barrier_eV": [1.36, 1.385, 1.413, 1.257, 1.109]}, "uniaxial_stress_along_[1 1 0]_unless_another_is_named": {"strain_%": [-1.0, 0.0, 1.0], "stress_GPa": [-1.76, 0.0, 1.7], "volume_change_per_unit_strain": 0.34, "lowest_form": {"direction": ["[1 -1 0]", null, "[1 1 0]"], "mean_distance_from_Ca_to_its_6_nearest_O_Å": [2.27, 2.273, 2.275]}, "saddle": {"direction": ["[1 0 1]", null, "[1 -1 0]"], "mean_distance_from_Ca_to_its_3_nearest_O_Å": [2.101, 2.106, 2.108]}, "barrier_eV": [1.359, 1.413, 1.289]}}, "run_times": ["r²SCAN relaxation and search for lower states of the perfect supercell, in the DFT code (160 atoms): 91 s on 16 vCPUs (AMD EPYC).", "r²SCAN relaxation and search for lower states, in the DFT code (161 atoms): 177 s on 16 vCPUs (Intel Xeon).", "r²SCAN relaxations and searches for lower states under strain of the perfect supercell, in the DFT code, 6 runs (160 atoms): 141 to 301 s each on 16 vCPUs (AMD EPYC).", "r²SCAN relaxations and searches for lower states under strain, in the DFT code (161 atoms): 586 s on 16 vCPUs (AMD EPYC).", "r²SCAN saddle search and search for lower states, in the DFT code (161 atoms): 883 s on 16 vCPUs (Intel Xeon).", "r²SCAN saddle searches and searches for lower states under strain, in the DFT code (161 atoms): 1,103 s on 16 vCPUs (AMD EPYC).", "HSE06 relaxation and search for lower states of the perfect supercell, in the DFT code (160 atoms): 33 s on one H200.", "HSE06 relaxation and search for lower states, in the DFT code (161 atoms): 31 s on one H100.", "HSE06 saddle search and search for lower states, in the DFT code (161 atoms): 37 s on one H100.", "PBEsol relaxation and search for lower states of the perfect supercell, in the DFT code (160 atoms): 94 s on 8 vCPUs (AMD EPYC).", "PBEsol relaxation and search for lower states, in the DFT code (161 atoms): 141 s on 8 vCPUs (AMD EPYC).", "PBEsol saddle search and search for lower states, in the DFT code (161 atoms): 166 s on 8 vCPUs (AMD EPYC)."]}